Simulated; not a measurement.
{"formula": "Sr2NiSi", "space_group": "Amm2", "property": "plasma frequency and Fermi velocity", "method": {"name": "r²SCAN", "program": "The DFT code and BoltzTraP2 26.3.1", "known_error": "In our tests on 28 metals, its plasma frequencies missed the measured ones by 13% in the median and were mostly too high, most of all in the magnets Fe and FeSn, at 1.7 and 2.6 times the measured."}, "notes": ["BoltzTraP2 interpolated the bands from 1936 irreducible k-points. The sums over the Fermi surface are at 300 K, without spin–orbit coupling. The plasma frequency is Drude's, unscreened. All electrons are taken to have one mean free path λ, which isn't calculated. Correlations that make electrons heavier are left out.", "These are the figures of the magnetic order that is given, and can change much with that order."], "caution": "The crystal's structure or ground state is in some doubt; see the notes after the results.", "structure": {"cell": {"a": 4.356, "b": 4.935, "c": 10.107}, "sites": [["Sr", "2a", 0, 0, 0], ["Sr", "2b", 0.5, 0, 0.3016], ["Ni", "2a", 0, 0, 0.6767], ["Si", "2b", 0.5, 0, 0.6213]], "relaxed_in": "r²SCAN", "starting_structure": "a calculated one from the Alexandria database"}, "values": {"plasma_frequency_eV": 1.49, "rms_fermi_velocity_1e5_m_per_s": 2.28, "resistivity_times_mean_free_path_1e-16_ohm_m2": 57.3, "lowest_plasma_frequency_eV": 0.97, "highest_plasma_frequency_eV": 2.12, "resistivity_times_mean_free_path_along_best_axis_1e-16_ohm_m2": 30.4, "resistivity_times_mean_free_path_along_worst_axis_1e-16_ohm_m2": 126}, "ground_state": {"method": "r²SCAN", "program": "dft", "energy_above_hull_meV_per_atom": 99, "magnetic_order": "antiferromagnetic", "kind_of_order_is_decided_in_this_method": false}, "notes_on_the_results": {"notes": ["The plasma frequency is 2.12 eV along a, 1.11 along b and 0.97 along c, with a root mean square of 1.49. On their own k-mesh, these sums have 0.44 states per eV and atom at the Fermi level.", "The resistivity times λ is 30.4 × 10⁻¹⁶ Ω m² along a, 87.2 along b and 126 along c, with a harmonic mean of 57.3.", "The remaining notes are on the crystal's structure and ground state.", "Another structure of this formula, one from Alexandria in space group R3m, lies 49 meV per atom below the crystal.", "The magnetic order is undecided, since the lowest states are too close to rank with confidence. Only some starts reach its moments, and DFT often gives such a metal moments that the real one lacks, so this one's may not be real."]}, "run_times": {"this_property": ["r²SCAN single point with band energies, 8 runs (8 atoms, 1,024 k-points, spin-polarised): from 55 s (bands at 104 k-points) to 1.9 min (bands at 708 k-points) on 16 vCPUs, summing to 12 min.", "BoltzTraP2, band interpolation and Boltzmann transport, 4 runs (8 atoms, 14 bands): from 3 s (104 irreducible k-points) to 20 s (1,936 irreducible k-points) on 4 vCPUs (AMD EPYC), summing to 33 s.", "Together these used 3.1 vCPU-hours."]}}